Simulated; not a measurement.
{"formula": "SrIn2Sn2", "space_group": "I4/mmm", "property": "Mössbauer parameters", "of": {"nucleus": "119Sn"}, "method": {"name": "r²SCAN", "program": "dft", "known_error": "In our tests its isomer shifts missed 27 measured ones by 0.12 mm/s on average, and its splittings were typically a quarter off, and too large for tin(II)."}, "notes": ["The parameters are for atoms at rest. Velocities are for the γ ray of 23.87 keV. The splitting has the sign of eQVzz, for the excited level's tabulated quadrupole moment Q of −132 mb (Stone, IAEA, INDC(NDS)-0833, 2021).", "The isomer shift is against CaSnO₃ or SnO₂, from the density at the nucleus by a straight line that is fitted to the measured shifts of 27 sites. How well it ranks similar crystals hasn't been tested.", "Spin–orbit coupling is left out, which can move the gradients at and beside In and Sn. In our tests it moved some heavy elements' by next to nothing, and Bi's in Bi₂Se₃ by over half.", "The remaining notes are on the crystal's structure and ground state.", "r²SCAN puts grey tin, the reference for Sn, about 0.1 eV per atom too far below white tin, the metal (against the real difference in Mehl et al., arXiv:2010.07168). So a metal's formation energy can be about 0.1 eV too high for each Sn atom, as our fit to measured intermetallics also finds, with a wide scatter. That changes its energy above the hull only where elemental Sn is a competing phase."], "caution": "The crystal's structure or ground state is in some doubt; see the notes after the results.", "structure": {"cell": {"a": 5.3, "c": 10.894}, "sites": [["Sr", "2a", 0, 0, 0], ["In", "4e", 0, 0, 0.3724], ["Sn", "4d", 0, 0.5, 0.25]], "relaxed_in": "r²SCAN", "starting_structure": "a calculated one from the Alexandria database"}, "values": {"sites": {"Sn": {"isomer_shift_mm_per_s": 2.43, "quadrupole_splitting_mm_per_s": 1.19, "Vzz_1e21_V_per_m2": -14.4, "asymmetry": 0, "Vzz_axis": "along c"}}}, "ground_state": {"method": "r²SCAN", "program": "dft", "energy_above_hull_meV_per_atom": 72, "magnetic_order": "none"}, "notes_on_the_results": {"notes": ["By Löwdin's projections, Sn's valence shell holds 1.43 s and 2.62 p electrons, of which the p orbital along the axis of Vzz holds 1.03 electrons, and the two across it 0.80 each on average. These counts move charge from anions to cations, so they compare only between sites with like neighbours, and to about 0.03 electron. In our tests such counts followed large changes of a gradient, but not always those of about 10%. In a few test crystals an s electron was worth about +3.6 mm/s of shift, and a p electron −0.4.", "The remaining notes are on the crystal's structure and ground state.", "Another structure of this formula, one from Alexandria in space group P-3m1, lies 64 meV per atom below the crystal."]}, "run_times": {"this_property": ["r²SCAN single point with electric field gradients (5 atoms, 3,200 k-points): 7 s on 16 vCPUs (Intel Xeon).", "r²SCAN single point with electric field gradients (5 atoms, 1,152 k-points): 23 s on 4 vCPUs (Intel Xeon).", "r²SCAN single point (5 atoms, 600 k-points): 14 s on 4 vCPUs (Intel Xeon).", "Together these used 4.3 vCPU-minutes."]}}